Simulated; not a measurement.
{"formula": "Mg17Zn11Si", "space_group": "Cm", "property": "electric field gradients and quadrupole couplings", "method": {"name": "r²SCAN", "program": "dft", "known_error": "In our tests on 74 crystals, 83 quadrupole couplings of various elements lay typically 10% from the measured ones, and within 25% four times in five, though small ones can be far off."}, "notes": ["The gradients are for atoms at rest. Vzz is the tensor's principal value of largest size. A coupling is the size of eQVzz/h, for the isotope's tabulated quadrupole moment Q (Stone, IAEA, INDC(NDS)-0833, 2021). A site's number counts its element's sites in the structure's order."], "caution": "Some of these results are doubtful; see the notes after them.", "values": {"sites": {"Mg1": {"Vzz_1e21_V_per_m2": 0.62, "asymmetry": 0.21, "isotope": "25Mg", "quadrupole_coupling_size_MHz": 2.99, "highest_NQR_line_MHz": 0.891}, "Mg2": {"Vzz_1e21_V_per_m2": 0.91, "asymmetry": 0.13, "isotope": "25Mg", "quadrupole_coupling_size_MHz": 4.38, "highest_NQR_line_MHz": 1.31}, "Mg3": {"Vzz_1e21_V_per_m2": 0.43, "asymmetry": 0.54, "isotope": "25Mg", "quadrupole_coupling_size_MHz": 2.06, "highest_NQR_line_MHz": 0.587}, "Mg4": {"Vzz_1e21_V_per_m2": 0.31, "asymmetry": 0.29, "isotope": "25Mg", "quadrupole_coupling_size_MHz": 1.48, "highest_NQR_line_MHz": 0.438}, "Mg5": {"Vzz_1e21_V_per_m2": 1.06, "asymmetry": 0.02, "isotope": "25Mg", "quadrupole_coupling_size_MHz": 5.11, "highest_NQR_line_MHz": 1.53}, "Mg6": {"Vzz_1e21_V_per_m2": 0.69, "asymmetry": 0.62, "isotope": "25Mg", "quadrupole_coupling_size_MHz": 3.32, "highest_NQR_line_MHz": 0.937}, "Mg7": {"Vzz_1e21_V_per_m2": 0.59, "asymmetry": 0.35, "isotope": "25Mg", "quadrupole_coupling_size_MHz": 2.85, "highest_NQR_line_MHz": 0.834}, "Mg8": {"Vzz_1e21_V_per_m2": 0.53, "asymmetry": 0.25, "isotope": "25Mg", "quadrupole_coupling_size_MHz": 2.54, "highest_NQR_line_MHz": 0.753}, "Mg9": {"Vzz_1e21_V_per_m2": 0.52, "asymmetry": 0.12, "isotope": "25Mg", "quadrupole_coupling_size_MHz": 2.48, "highest_NQR_line_MHz": 0.742}, "Mg10": {"Vzz_1e21_V_per_m2": 0.7, "asymmetry": 0.31, "isotope": "25Mg", "quadrupole_coupling_size_MHz": 3.35, "highest_NQR_line_MHz": 0.986}, "Mg11": {"Vzz_1e21_V_per_m2": 0.53, "asymmetry": 0.03, "isotope": "25Mg", "quadrupole_coupling_size_MHz": 2.54, "highest_NQR_line_MHz": 0.763}, "Zn1": {"Vzz_1e21_V_per_m2": -0.93, "asymmetry": 0.84, "Vzz_axis": "towards a neighbouring Si", "isotope": "67Zn", "quadrupole_coupling_size_MHz": 2.76, "highest_NQR_line_MHz": 0.749}, "Zn2": {"Vzz_1e21_V_per_m2": -0.45, "asymmetry": 0.75, "Vzz_axis": "at 70° to its shortest bond (to Zn)", "isotope": "67Zn", "quadrupole_coupling_size_MHz": 1.32, "highest_NQR_line_MHz": 0.363}, "Zn3": {"Vzz_1e21_V_per_m2": 0.79, "asymmetry": 0.67, "Vzz_axis": "at 78° to its shortest bond (to Zn)", "isotope": "67Zn", "quadrupole_coupling_size_MHz": 2.35, "highest_NQR_line_MHz": 0.655}, "Zn4": {"Vzz_1e21_V_per_m2": 0.67, "asymmetry": 0.96, "Vzz_axis": "at 88° to its shortest bond (to Zn)", "isotope": "67Zn", "quadrupole_coupling_size_MHz": 1.97, "highest_NQR_line_MHz": 0.525}, "Zn5": {"Vzz_1e21_V_per_m2": -0.64, "asymmetry": 0.38, "Vzz_axis": "at 88° to its shortest bond (to Zn)", "isotope": "67Zn", "quadrupole_coupling_size_MHz": 1.88, "highest_NQR_line_MHz": 0.548}, "Zn6": {"Vzz_1e21_V_per_m2": 0.63, "asymmetry": 0.81, "Vzz_axis": "at 90° to its shortest bond (to Zn)", "isotope": "67Zn", "quadrupole_coupling_size_MHz": 1.86, "highest_NQR_line_MHz": 0.509}, "Si": {"Vzz_1e21_V_per_m2": -0.7, "asymmetry": 0.46}}}, "structure": {"cell": {"a": 10.159, "b": 14.304, "c": 8.867, "beta": 125.22}, "sites": [["Mg", "2a", 0, 0, 0], ["Mg", "2a", 0.0221, 0, 0.6261], ["Mg", "2a", 0.2875, 0, 0.5776], ["Mg", "2a", 0.684, 0, 0.2879], ["Mg", "2a", 0.6898, 0, 0.954], ["Mg", "4b", 0.0102, 0.3249, 0.2868], ["Mg", "4b", 0.0259, 0.3418, 0.6886], ["Mg", "4b", 0.1336, 0.1568, 0.8951], ["Mg", "4b", 0.1978, 0.1978, 0.6061], ["Mg", "4b", 0.2235, 0.1431, 0.2897], ["Mg", "4b", 0.3832, 0.3021, 0.9698], ["Zn", "2a", 0.3231, 0, 0.1145], ["Zn", "4b", 0.1854, 0.3158, 0.1052], ["Zn", "4b", 0.273, 0.4074, 0.652], ["Zn", "4b", 0.3646, 0.3173, 0.4749], ["Zn", "4b", 0.4154, 0.0928, 0.9254], ["Zn", "4b", 0.4611, 0.4099, 0.2889], ["Si", "2a", 0.4949, 0, 0.467]], "relaxed_in": "r²SCAN", "starting_structure": "a calculated one from the Alexandria database"}, "ground_state": {"method": "r²SCAN", "program": "dft", "energy_above_hull_meV_per_atom": 57, "magnetic_order": "none"}, "notes_on_the_results": {"notes": ["At Zn1, a coarser mesh of k-points changes the gradient by 17%.", "At Zn2, a coarser mesh of k-points changes the gradient by 25%.", "At Zn3, a coarser mesh of k-points changes the gradient by 23%.", "At Zn4, a coarser mesh of k-points changes the gradient by 20%.", "At Zn5, a coarser mesh of k-points changes the gradient by 18%.", "At Zn6, a coarser mesh of k-points changes the gradient by 24%.", "At Mg1, Mg2, Mg3, Mg4, Mg5, Mg6, Mg7, Mg8, Mg9, Mg10, Mg11 and Si, a coarser mesh of k-points may change the gradient by up to a quarter, or by 0.04 × 10²¹ V/m² where it is small.", "Where the asymmetry is near 1, Vzz's sign and axis say little."]}, "run_times": {"this_property": ["r²SCAN single point with electric field gradients, 2 runs (29 atoms): 44 s (96 k-points) and 1.7 min (200 k-points) on 16 vCPUs (Intel Xeon)."]}}